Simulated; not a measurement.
{"formula": "BaSiP2", "space_group": "I-42d", "property": "electronic permittivity and Born charges", "method": {"name": "HSE06 perturbation theory, with the ions held, on the structure from r²SCAN+rVV10", "program": "dft", "known_error": "In our tests of HSE06 on 19 crystals without moments, the electronic permittivity was typically 2% from the measured one, and at worst 35% too low."}, "notes": ["The indices and the reflectance, at normal incidence, hold well below the gap and above the vibrations, and the polarisability is by Clausius and Mossotti's relation. A single permittivity is a mean over directions, and the single index and the reflectance follow from the mean electronic permittivity. The principal indices are listed lowest first, and the birefringence is their spread.", "Tensors have x along a and y in the plane of a and b, and a Born tensor is that of the atom at its site's listed position, with a row for each direction of the field.", "The structure's stability wasn't tested in HSE06."], "caution": "Some of these results are doubtful; see the notes after them.", "structure": {"cell": {"a": 7.07, "c": 7.798}, "sites": [["Ba", "4a", 0, 0, 0], ["Si", "4b", 0, 0, 0.5], ["P", "8d", 0.355, 0.25, 0.125]], "relaxed_in": "r²SCAN+rVV10", "starting_structure": "a calculated one from the Alexandria database"}, "values": {"electronic_permittivity": 8.6, "refractive_index": 2.93, "principal_refractive_indices": [2.747, 3.022, 3.022], "birefringence": 0.275, "reflectance_below_the_gap": 0.242, "electronic_polarisability_Å3_per_formula_unit": 16.7, "electronic_permittivity_tensor": [[9.13, 0, 0], [0, 9.13, 0], [0, 0, 7.55]], "born_charges_e": [{"site": "Ba", "mean": 2.58, "tensor": [[2.69, -0.05, 0], [0.05, 2.69, 0], [0, 0, 2.37]]}, {"site": "Si", "mean": 2.51, "tensor": [[2.97, -0.86, 0], [0.86, 2.97, 0], [0, 0, 1.59]]}, {"site": "P", "mean": -2.55, "tensor": [[-2.69, 0, 0], [0, -2.97, -0.11], [0, 0.09, -1.98]]}]}, "ground_state": {"method": "r²SCAN+rVV10", "program": "dft", "energy_above_hull_meV_per_atom": 38, "magnetic_order": "none"}, "notes_on_the_results": {"notes": ["Those differ slightly, which adds to the error of any difference between the runs, and can by itself fail a check.", "The field's k-mesh was a little too coarse. So HSE06's response is corrected by two thirds of the change that r²SCAN shows from that mesh to a converged one, since HSE06's electronic permittivity changed by about that share in our tests. Uncorrected, the mean electronic permittivity is 8.36.", "Where the gap without exact exchange is narrow or closed, as it is here, HSE06's electronic permittivity can be far off.", "The remaining notes are on the crystal's structure and ground state.", "The crystal lies 38 meV per atom above another structure of this formula, one from Alexandria in space group C2/c.", "At its size, the gap in r²SCAN+rVV10 is typically 20 to 40% too narrow, by our tests, and can be under half the real one."]}, "run_times": {"this_property": ["HSE06 single point (8 atoms, 45 k-points): 14 s on 16 vCPUs (Intel Xeon).", "HSE06 DFPT permittivity and Born charges with their ground state (8 atoms, 45 k-points): 4.3 min on 16 vCPUs (Intel Xeon).", "r²SCAN DFPT permittivity and Born charges with their ground state (8 atoms, 45 k-points): 71 s on 4 vCPUs (Intel Xeon).", "r²SCAN DFPT permittivity and Born charges with their ground state (8 atoms, 5×5×5 k-mesh, further k-points of its own for the field's response): 8 s on 16 vCPUs (Intel Xeon).", "Together these used 79 vCPU-minutes."]}}